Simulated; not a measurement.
{"material": "amorphous SiO₂/largely crystalline HfO₂ with an oxide layer of 50% Al and 50% Sn", "family": "dipole layers between amorphous silica and largely crystalline hafnia", "design": {"dopant": "Al", "codopant": "Sn", "share": 50}, "added_cations_1e14_per_cm2": {"Al": 3.63, "Sn": 3.63}, "method": "Learned potentials made this structure. NEP89 quenched the two films, and PET-MAD relaxed them, and then, with every mass set to 25 u, melted the middle of the stack at 5000 K, held it at 3200 K for 4.5 ps, cooled it to 1400 K in 9 ps and then to 100 K, and relaxed it. r²SCAN at 500 eV (PAW, Γ point, dipole correction) then relaxed it for up to 12 steps, towards 0.12 eV/Å. Atoms tagged 0 stayed where the potentials put them, and those tagged 2 moved as one body. The undoped stacks' and crystalline oxides' values were calculated beforehand in the DFT code, with the same PAW files. A threshold shift is the vacuum step of a blank, which is the same stack with a layer of HfO₂, less this stack's.", "check_against_measurements": "This method missed its check: for six elements, differences between mean shifts were 0.32 V off, where 0.25 was allowed and predicting no change gives 0.44. That supports a large change's direction, and not its size. The other quantities are unchecked. Measured with Al alone, in other stacks: +40 mV for each 10¹⁴/cm² (Suarez-Segovia et al., IEEE Electron Device Letters), and +0.12 V for 0.56 nm of its oxide (Zheng et al., IEEE Transactions on Electron Devices, 2022). No measured shift was compared for Sn.", "limits": "There is no silicon channel, gate metal or fixed charge, and the layer was put at the interface by hand. The potentials have no explicit long-range electrostatics. PET-MAD's energies favour large dipoles more than r²SCAN's do, so it probably exaggerates differences between layers. The slab's free faces can set its gap. The melt's height is fixed by an assumed volume for each oxide, which the added thickness mostly repeats.", "note": "This is one small glass. Its step scatters from glass to glass by 0.6 to 1.2 V, depending on the layer, so only the mean of many is a prediction. A state's shares are as the DFT code divides it among the atoms, and another division would give other shares.", "zero_of_the_shifts": "The blank only adds HfO₂ to HfO₂, which should shift nothing, yet its vacuum step lies 0.26 ± 0.05 V from that of the stack with no layer, for an unknown cause. So the zero of these shifts is unsure by about that much, and those from the blank were mostly more negative than the measured ones.", "threshold_shift_of_all_cells_V": {"mean": 0.034, "standard_error": 0.079, "cells": 118, "mean_from_the_stack_with_no_layer": 0.298}, "r2SCAN": {"vacuum_step_hafnia_less_silica_eV": -1.114, "slab_gap_eV": 3.037, "highest_filled_state_shares": {"O": 0.95, "Si": 0.0, "Hf": 0.05, "Sn": 0.0, "Al": 0.0}, "lowest_empty_state_shares": {"O": 0.58, "Si": 0.02, "Hf": 0.08, "Sn": 0.28, "Al": 0.04}, "threshold_shift_V": -0.445, "largest_force_left_eV_per_angstrom": 0.051, "dopants": {"Al": {"effective_coordination_number": 4.19, "oxygen_bond_angstrom": 1.803, "share_of_its_oxygens_on_Si": 0.31, "share_of_its_oxygens_on_Hf": 0.38}, "Sn": {"effective_coordination_number": 4.97, "oxygen_bond_angstrom": 2.043, "share_of_its_oxygens_on_Si": 0.45, "share_of_its_oxygens_on_Hf": 0.5}}, "Si_O_Si_bridges": 41, "oxygens_on_one_Si": 14, "O_O_bonds": 0}, "structure_from_the_learned_potentials": {"cell_angstrom": [10.5, 10.5, 29.0], "elements": "O O Si O O O O Si Si O O Si O O O Si O O Si Si Si O O Si O O O Si O O Si Si O O O O O Si Si O O O Si Si O O Si O O Si O O O O O O O O O Si O Si Si O O O O Si Si O O Si O Hf O Hf O Hf Hf O O Hf Hf O O O O Hf O O O O O O O Hf O Hf O Hf O Hf O O Hf O O Hf O O O Hf O Hf O O O O O Hf O O O Hf O O O O Hf Hf O Hf Hf Hf O O O Hf O O O O O Hf O O Sn O O O O O Al Sn O O Al O O Sn O Al Sn O O Al", "tags": "0111010001010011100100100000110011000100101011101110101000011010111101111122111211212222112221121111121221112222222211111211121212211212222112221111111111111111111111", "positions_angstrom": [[2.293, 9.936, 7.266], [7.022, 0.241, 10.649], [8.079, 7.423, 16.303], [2.634, 5.585, 10.778], [10.026, 10.475, 7.471], [9.062, 8.519, 10.72], [7.614, 9.796, 6.163], [3.198, 8.731, 6.672], [0.568, 2.601, 8.739], [2.522, 10.373, 11.695], [9.346, 1.275, 5.374], [3.937, 9.685, 11.22], [1.461, 1.271, 8.747], [9.196, 4.045, 5.506], [3.978, 5.16, 15.501], [6.382, 6.498, 9.839], [7.322, 7.336, 12.744], [6.15, 9.936, 8.318], [1.002, 10.329, 8.166], [8.344, 3.18, 13.013], [3.392, 6.002, 7.548], [3.493, 7.612, 7.825], [7.886, 4.709, 13.02], [0.441, 7.893, 5.872], [5.853, 1.203, 6.356], [0.282, 7.858, 7.513], [1.754, 5.787, 7.615], [6.083, 5.442, 6.814], [7.649, 5.759, 10.58], [4.456, 0.205, 10.083], [0.398, 6.431, 8.324], [9.341, 2.633, 6.295], [5.09, 5.966, 10.697], [3.787, 3.235, 10.888], [2.081, 8.043, 5.6], [0.166, 2.857, 7.197], [4.703, 9.292, 6.19], [3.008, 4.273, 9.861], [6.062, 10.117, 6.702], [10.09, 9.16, 5.29], [6.382, 4.624, 15.903], [6.029, 2.026, 8.817], [3.755, 6.688, 11.247], [9.2, 10.286, 6.066], [0.954, 9.533, 9.592], [1.583, 3.705, 9.366], [1.052, 9.902, 11.173], [9.614, 5.577, 7.728], [10.48, 0.599, 11.574], [3.92, 2.809, 12.458], [9.88, 2.528, 9.856], [6.267, 6.156, 8.257], [8.061, 10.03, 18.426], [4.55, 5.86, 6.347], [4.728, 1.498, 12.829], [10.116, 6.56, 5.36], [7.469, 5.895, 6.04], [5.995, 3.833, 6.818], [8.076, 2.392, 7.275], [5.946, 0.516, 9.496], [3.548, 8.187, 10.704], [9.087, 5.544, 6.151], [9.668, 1.975, 11.351], [3.85, 4.76, 8.518], [0.812, 8.46, 11.9], [9.709, 6.342, 12.156], [6.389, 8.067, 10.068], [10.226, 7.504, 11.143], [6.465, 2.39, 7.3], [8.077, 2.26, 11.702], [0.349, 6.682, 9.879], [8.099, 6.066, 12.129], [8.15, 7.433, 18.02], [8.132, 1.54, 18.853], [4.61, 0.565, 21.7], [8.102, 1.826, 23.279], [1.085, 9.762, 17.865], [1.199, 5.781, 19.561], [1.204, 0.549, 19.535], [6.348, 2.978, 23.708], [2.986, 1.87, 18.865], [6.354, 8.716, 18.444], [9.848, 4.412, 22.177], [6.323, 1.892, 19.553], [4.609, 5.814, 21.695], [9.855, 0.536, 23.653], [1.098, 0.57, 21.696], [4.604, 7.074, 23.276], [10.021, 3.799, 15.848], [6.509, 7.259, 16.085], [9.857, 8.227, 23.706], [8.105, 8.542, 21.893], [4.607, 8.541, 21.888], [6.02, 0.283, 15.127], [8.7, 8.938, 16.014], [4.603, 1.826, 23.279], [2.941, 10.046, 20.032], [4.436, 6.048, 19.576], [10.212, 9.564, 20.025], [0.525, 5.777, 16.314], [8.102, 3.966, 18.237], [1.099, 1.827, 23.278], [3.378, 9.876, 16.175], [1.099, 3.294, 21.886], [1.101, 7.077, 23.273], [6.278, 7.04, 19.584], [2.872, 4.669, 20.064], [0.728, 2.676, 14.677], [6.358, 0.536, 23.651], [4.602, 3.288, 21.884], [2.851, 5.785, 23.638], [9.855, 9.664, 22.18], [8.098, 5.82, 21.696], [2.85, 4.407, 22.174], [8.099, 3.293, 21.888], [1.093, 5.818, 21.693], [9.034, 6.19, 15.903], [1.511, 4.725, 17.771], [5.988, 9.662, 20.095], [7.867, 5.56, 19.565], [2.7, 7.169, 19.281], [2.852, 8.224, 23.704], [10.091, 1.7, 19.225], [4.704, 0.778, 19.638], [9.82, 5.028, 20.048], [6.352, 5.785, 23.652], [0.191, 7.016, 18.163], [6.352, 8.226, 23.71], [2.718, 8.458, 17.341], [6.358, 9.66, 22.182], [8.11, 0.569, 21.697], [9.803, 8.874, 18.259], [8.114, 3.661, 16.307], [6.35, 4.411, 22.178], [6.266, 4.628, 20.124], [9.85, 2.978, 23.706], [2.852, 0.535, 23.646], [8.104, 7.074, 23.28], [2.851, 2.976, 23.704], [5.239, 10.405, 17.845], [10.087, 1.05, 14.88], [1.104, 8.544, 21.882], [9.848, 5.786, 23.648], [2.855, 9.66, 22.179], [4.74, 3.944, 13.397], [1.87, 7.234, 16.089], [3.086, 3.383, 17.546], [2.009, 2.554, 16.096], [1.173, 4.967, 14.546], [3.617, 6.718, 12.87], [4.608, 7.473, 17.642], [2.444, 3.11, 13.183], [4.687, 0.529, 16.277], [7.325, 8.983, 11.546], [7.762, 2.552, 14.392], [10.029, 2.966, 12.746], [5.806, 0.235, 13.351], [7.561, 10.281, 13.243], [5.118, 9.455, 12.356], [2.937, 5.166, 13.776], [4.513, 4.858, 17.914], [5.084, 3.715, 15.155], [8.216, 0.391, 15.107], [7.987, 1.671, 16.805], [4.61, 2.378, 16.242], [5.219, 6.03, 16.56]]}, "structure_after_r2SCAN": {"cell_angstrom": [10.5, 10.5, 29.0], "elements": "O O Si O O O O Si Si O O Si O O O Si O O Si Si Si O O Si O O O Si O O Si Si O O O O O Si Si O O O Si Si O O Si O O Si O O O O O O O O O Si O Si Si O O O O Si Si O O Si O Hf O Hf O Hf Hf O O Hf Hf O O O O Hf O O O O O O O Hf O Hf O Hf O Hf O O Hf O O Hf O O O Hf O Hf O O O O O Hf O O O Hf O O O O Hf Hf O Hf Hf Hf O O O Hf O O O O O Hf O O Sn O O O O O Al Sn O O Al O O Sn O Al Sn O O Al", "tags": "0111010001010011100100100000110011000100101011101110101000011010111101111122111211212222112221121111121221112222222211111211121212211212222112221111111111111111111111", "positions_angstrom": [[2.293, 9.936, 7.266], [6.96, 0.247, 10.639], [7.903, 7.577, 16.077], [2.619, 5.561, 10.802], [10.026, 10.475, 7.471], [9.008, 8.513, 10.676], [7.614, 9.796, 6.163], [3.198, 8.731, 6.672], [0.568, 2.601, 8.739], [2.457, 10.387, 11.651], [9.346, 1.275, 5.374], [3.861, 9.692, 11.156], [1.461, 1.271, 8.747], [9.196, 4.045, 5.506], [3.824, 5.244, 15.322], [6.352, 6.514, 9.827], [7.278, 7.366, 12.727], [6.15, 9.936, 8.318], [1.002, 10.329, 8.166], [8.223, 3.206, 12.903], [3.392, 6.002, 7.548], [3.493, 7.612, 7.825], [7.796, 4.738, 12.972], [0.441, 7.893, 5.872], [5.853, 1.203, 6.356], [0.282, 7.858, 7.513], [1.754, 5.787, 7.615], [6.083, 5.442, 6.814], [7.615, 5.784, 10.565], [4.397, 0.211, 10.024], [0.398, 6.431, 8.324], [9.341, 2.633, 6.295], [5.048, 5.989, 10.665], [3.738, 3.189, 10.811], [2.081, 8.043, 5.6], [0.166, 2.857, 7.197], [4.703, 9.292, 6.19], [2.983, 4.269, 9.838], [6.062, 10.117, 6.702], [10.09, 9.16, 5.29], [6.25, 4.752, 15.743], [6.029, 2.026, 8.817], [3.72, 6.727, 11.204], [9.2, 10.286, 6.066], [0.918, 9.531, 9.582], [1.547, 3.731, 9.355], [0.98, 9.919, 11.157], [9.614, 5.577, 7.728], [10.389, 0.607, 11.538], [3.813, 2.803, 12.39], [9.848, 2.527, 9.808], [6.267, 6.156, 8.257], [7.875, 10.167, 18.26], [4.55, 5.86, 6.347], [4.607, 1.496, 12.781], [10.116, 6.56, 5.36], [7.469, 5.895, 6.04], [5.995, 3.833, 6.818], [8.076, 2.392, 7.275], [5.902, 0.523, 9.478], [3.469, 8.201, 10.616], [9.087, 5.544, 6.151], [9.581, 1.986, 11.291], [3.85, 4.76, 8.518], [0.731, 8.489, 11.9], [9.661, 6.358, 12.136], [6.334, 8.08, 10.057], [10.179, 7.516, 11.12], [6.465, 2.39, 7.3], [7.983, 2.296, 11.584], [0.343, 6.688, 9.881], [8.052, 6.098, 12.112], [7.971, 7.561, 17.787], [7.945, 1.672, 18.741], [4.415, 0.733, 21.463], [7.907, 1.994, 23.042], [0.9, 9.911, 17.626], [1.01, 5.958, 19.327], [1.018, 0.695, 19.301], [6.153, 3.146, 23.471], [2.797, 2.036, 18.685], [6.175, 8.886, 18.224], [9.653, 4.58, 21.94], [6.112, 2.048, 19.356], [4.414, 5.982, 21.458], [9.66, 0.704, 23.416], [0.904, 0.738, 21.458], [4.409, 7.242, 23.039], [9.84, 3.96, 15.664], [6.34, 7.394, 15.837], [9.662, 8.395, 23.469], [7.91, 8.71, 21.656], [4.412, 8.709, 21.65], [5.9, 0.358, 15.028], [8.524, 9.11, 15.856], [4.408, 1.994, 23.042], [2.742, 10.2, 19.805], [4.254, 6.228, 19.356], [10.029, 9.7, 19.792], [0.364, 5.951, 16.074], [7.938, 4.078, 18.066], [0.904, 1.995, 23.041], [3.198, 10.025, 15.892], [0.904, 3.462, 21.649], [0.906, 7.245, 23.036], [6.093, 7.2, 19.337], [2.684, 4.827, 19.813], [0.59, 2.785, 14.581], [6.164, 0.704, 23.414], [4.407, 3.456, 21.647], [2.656, 5.953, 23.401], [9.66, 9.832, 21.942], [7.903, 5.988, 21.459], [2.655, 4.575, 21.937], [7.904, 3.461, 21.651], [0.898, 5.986, 21.456], [8.916, 6.42, 15.629], [1.343, 4.906, 17.541], [5.788, 9.813, 19.872], [7.678, 5.72, 19.336], [2.522, 7.336, 19.05], [2.657, 8.392, 23.467], [9.908, 1.857, 19.06], [4.504, 0.93, 19.418], [9.636, 5.205, 19.812], [6.158, 5.953, 23.415], [0.014, 7.169, 17.925], [6.157, 8.394, 23.472], [2.548, 8.628, 17.08], [6.163, 9.828, 21.945], [7.915, 0.737, 21.46], [9.628, 9.019, 18.024], [7.952, 3.741, 16.156], [6.156, 4.579, 21.942], [6.078, 4.798, 19.889], [9.655, 3.146, 23.469], [2.657, 0.703, 23.409], [7.909, 7.242, 23.043], [2.656, 3.144, 23.467], [4.995, 10.52, 17.642], [9.941, 1.171, 14.798], [0.909, 8.712, 21.645], [9.654, 5.954, 23.411], [2.66, 9.828, 21.942], [4.622, 3.984, 13.263], [1.723, 7.387, 15.841], [2.922, 3.578, 17.409], [1.85, 2.69, 16.003], [1.049, 5.053, 14.351], [3.566, 6.802, 12.819], [4.423, 7.623, 17.387], [2.327, 3.126, 13.076], [4.501, 0.669, 16.076], [7.282, 8.998, 11.519], [7.596, 2.574, 14.259], [9.91, 3.004, 12.654], [5.696, 0.239, 13.272], [7.456, 10.312, 13.173], [5.026, 9.451, 12.292], [2.812, 5.208, 13.59], [4.359, 5.021, 17.711], [4.956, 3.824, 15.024], [8.075, 0.506, 15.006], [7.827, 1.779, 16.685], [4.453, 2.499, 16.08], [5.051, 6.188, 16.336]]}, "run_times": ["melt and quench of 2 cells with the learned potential PET-MAD, 64 runs (166 atoms): 2,218 to 4,771 s each on 4 vCPUs (AMD EPYC, Intel Xeon).", "r²SCAN relaxation, 128 runs (166 atoms): 93 to 1,556 s each on 16 vCPUs (AMD EPYC, Intel Xeon).", "HSE06 single point, 4 runs (166 atoms): 420 to 564 s each on 16 vCPUs (AMD EPYC)."]}